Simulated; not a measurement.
{"formula": "CdZnTe2", "space_group": "P3m1", "property": "lattice thermal conductivity", "of": {"temperature_K": 300}, "method": {"name": "the phonons' Boltzmann equation with three-phonon, four-phonon and isotope scattering, and wave-like tunnelling between branches, on forces from r²SCAN+rVV10", "program": "The DFT code, phono3py 4.13 and FourPhonon 1.3, with our own scripts for the force constants", "known_error": "In our test of r²SCAN near 300 K on 44 crystals that are bonded in three dimensions, it lay typically 13% above single crystals' measured values and 50% above polycrystals', and one in ten was off by a factor of 2."}, "notes": ["Cd and Zn are ordered here on sites with like surroundings, over which a real sample may mix them at random. The conductivity is the ordered model's. Scattering by disorder is left out, so the disordered alloy's may be several times lower, above all where it mixes unlike masses.", "The conductivity is a mean over directions, for the perfect lattice as it is at 0 K, whether or not that survives to this temperature.", "The force constants were fitted to the forces in 150 randomly displaced supercells, with Born charges found by perturbation theory with r²SCAN.", "The strongest bonds set the cubic forces' share, which says little of a loosely held atom.", "The carriers' medians are weighted by the heat that each mode carries, and that of the free path needn't be the product of the other two. These medians follow whichever modes still carry the heat, so more scattering can raise them.", "Branches are counted from the lowest at each wavevector.", "The phonons' mesh has 3,971 wavevectors, and a listed mode's share of the heat is that of all its equivalent wavevectors together. The modes nearest Γ also stand for the longer waves that the mesh misses, so their shares, and those of the lowest frequencies, depend on the mesh. The four-phonon rates are sampled at random, so the lifetime and share of a mode that is scattered mostly that way can be far off.", "Tunnelling between branches is in the conductivity, and is left out of the shares of the heat and of the medians.", "The grains' walls are taken to scatter every phonon. The values by axis within one grain have the bulk crystal's tunnelling.", "An element's sites are numbered in the order in which the structure lists them.", "Wavevectors q are in the reciprocal axes of the conventional cell.", "The values leave out spin–orbit coupling.", "The remaining notes are on the crystal's structure and ground state.", "The gap in r²SCAN+rVV10 is typically 20 to 30% too narrow, by our tests.", "With spin–orbit coupling a gap in r²SCAN+rVV10 is usually too narrow, so it needn't be nearer the real one than the gap without."], "values": {"conductivity_W_per_m_K": 4.8, "conductivity_by_axis_W_per_m_K": {"a": 5.0, "b": 5.0, "c": 4.6}, "isotopically_pure_conductivity_W_per_m_K": 4.9, "conductivity_in_100_nm_grains_W_per_m_K": 2.8, "conductivity_by_axis_within_one_100_nm_grain_W_per_m_K": {"a": 3.0, "b": 3.0, "c": 2.4}, "frequency_below_which_heat_is_carried_in_100_nm_grains_cm-1": {"50%": 42, "90%": 90}, "percent_of_heat_by_the_lowest_three_branches_in_100_nm_grains": 57, "lattice_thermal_diffusivity_mm2_per_s": 3.8, "isochoric_heat_capacity_MJ_per_m3_K": 1.28, "heat_carriers": {"median_free_path_nm": 59, "median_speed_km_per_s": 1.6, "median_lifetime_ps": 35, "percent_of_heat_capacity_that_carries_half_the_heat": 1.8}, "frequency_below_which_heat_is_carried_cm-1": {"50%": 32, "90%": 75}, "percent_of_heat_by_frequency_cm-1": {"0 to 10": 7, "10 to 20": 19, "20 to 30": 22, "30 to 40": 16, "40 to 50": 12, "50 to 60": 8, "60 to 70": 5, "70 to 80": 3, "80 to 90": 2, "90 to 100": 2, "over 100": 4}, "percent_of_heat_by_branch": {"1": 21, "2": 29, "3": 19, "4": 11, "5": 16, "6": 2, "7 to 12": 2}, "modes_that_carry_the_most_heat": [{"branch": 3, "at": "q = (1/19, 0, 0)", "equivalent_wavevectors": 6, "frequency_cm-1": 16, "speed_km_per_s": 3.4, "lifetime_ps": 150, "percent_of_heat": 3.3}, {"branch": 2, "at": "q = (1/19, 0, 1/11)", "equivalent_wavevectors": 6, "frequency_cm-1": 12, "speed_km_per_s": 2.0, "lifetime_ps": 350, "percent_of_heat": 2.4}, {"branch": 3, "at": "q = (1/19, 0, 1/11)", "equivalent_wavevectors": 6, "frequency_cm-1": 21, "speed_km_per_s": 3.4, "lifetime_ps": 120, "percent_of_heat": 2.3}, {"branch": 1, "at": "q = (1/19, 0, 0)", "equivalent_wavevectors": 6, "frequency_cm-1": 8, "speed_km_per_s": 1.7, "lifetime_ps": 390, "percent_of_heat": 2.1}, {"branch": 3, "at": "q = (0, 1/19, 1/11)", "equivalent_wavevectors": 6, "frequency_cm-1": 21, "speed_km_per_s": 3.4, "lifetime_ps": 110, "percent_of_heat": 2.1}, {"branch": 2, "at": "q = (1/19, 0, 0)", "equivalent_wavevectors": 6, "frequency_cm-1": 8, "speed_km_per_s": 1.6, "lifetime_ps": 300, "percent_of_heat": 1.6}, {"branch": 2, "at": "q = (0, 1/19, 1/11)", "equivalent_wavevectors": 6, "frequency_cm-1": 12, "speed_km_per_s": 1.9, "lifetime_ps": 200, "percent_of_heat": 1.3}, {"branch": 3, "at": "q = (1/19, 1/19, 1/11)", "equivalent_wavevectors": 12, "frequency_cm-1": 30, "speed_km_per_s": 2.9, "lifetime_ps": 50, "percent_of_heat": 1.1}], "heat_capacity_weighted_anharmonic_linewidth_percent_of_frequency": 1.7, "cubic_forces_at_classical_thermal_displacements_percent_of_harmonic": 23, "four_phonon_percent_of_heat_carrying_phonons_scattering": 25, "tunnelling_percent_of_conductivity": 1}, "measured": ["Measured on Cd0.5Zn0.5Te (alloy, F-43m): thermal conductivity 2.473 W/(m K) (295 K, photopyroelectric diffusivity and effusivity)."], "structure": {"cell": {"a": 4.434, "c": 7.355}, "sites": [["Cd", "1a", 0, 0, 0], ["Zn", "1b", "1/3", "2/3", 0.4924], ["Te", "1a", 0, 0, 0.3819], ["Te", "1b", "1/3", "2/3", 0.8508]], "relaxed_in": "r²SCAN+rVV10", "starting_structure": "a calculated one from the Alexandria database"}, "ground_state": {"method": "r²SCAN+rVV10", "program": "dft", "energy_above_hull_meV_per_atom": 25, "magnetic_order": "none"}, "notes_on_the_results": {"notes": ["The conductivity would be 41% higher without four-phonon scattering, and 3% lower in the relaxation-time approximation.", "Our own correction for the longest sound waves, which phono3py's mesh samples poorly, gives 8% of the conductivity.", "By the fitted force constants, the lowest optical mode at Γ is 32 cm⁻¹, moving the atoms mostly perpendicular to c, with 55% of its kinetic energy on Te (35% on Te1 and 20% on Te2), 24% on Cd and 21% on Zn; and the lowest mode of the waves that double the cell, at M, is 25 cm⁻¹, moving the atoms mostly perpendicular to c, with 53% of its kinetic energy on Cd and 46% on Te (44% on Te2). Under 40 cm⁻¹ the fit can be off by tens of cm⁻¹, and can hide a weak instability.", "A separate calculation of its harmonic spectrum, by frozen waves, found no imaginary mode at its own wavevectors.", "The remaining notes are on the crystal's structure and ground state.", "Another structure of this formula, one from the Materials Project in space group I-42d, lies 22 meV per atom below the crystal."]}, "run_times": {"this_property": ["Drawing of randomly displaced supercells: 1 s on 4 vCPUs (AMD EPYC).", "r²SCAN+rVV10 single point, 82 runs: from 7 s (32 atoms, 2×2×2 k-mesh) to 33 s (32 atoms, 12 k-points) on 16 vCPUs, summing to 17 min.", "r²SCAN+rVV10 single point, 72 runs: from 10 s (16 atoms, 2×2×2 k-mesh) to 26 s (24 atoms, 8 k-points) on 4 vCPUs (AMD EPYC), summing to 22 min.", "r²SCAN DFPT permittivity and Born charges with their ground state (4 atoms, 240 k-points, 756-point k-mesh for the density and further k-points of its own for the field's response): 84 s on 4 vCPUs (AMD EPYC).", "phono3py and FourPhonon, phonon Boltzmann transport with three-phonon scattering and randomly sampled four-phonon processes, after a fit of force constants to given forces (4 atoms, 3,971 three-phonon q-points): 4.6 min on 16 vCPUs (AMD EPYC).", "Together these used 7.4 vCPU-hours."]}}